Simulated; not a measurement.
{"formula": "TiTaNi14", "space_group": "P4/mmm", "property": "orbital make-up of the electronic states", "method": {"name": "r²SCAN, with Löwdin's projections of the states", "program": "our DFT code", "known_error": "In our tests on 61 crystals, our DFT code and VASP agreed within 0.05 eV on a centre and 1 point on a share nine times in ten, but another choice of orbitals often changes a share by 10 to 60% of itself, and typically moves a centre by 0.1 eV, or by 0.3 for an early metal's d and 0.7 for a metal's p."}, "notes": ["Our DFT code projects the states on free atoms' orbitals, made orthogonal by Löwdin's method, and our own script averages over energy, so counts and shares are approximate.", "A shell's centre is the mean energy of the middle 80% of its filled states, over all its element's atoms, and its marks are the means around their 10% and 90% points. Its count includes its share of the bonds, so a formally empty shell has one too.", "Energies are from the Fermi level, and states are counted down to −12 eV, or −17 for Ti 3d and Ta 5d. A shell may have gaps between its marks, so its centre is a mean and needn't be a level. Weight in a distant band can pull a mark far out, and the centre too.", "Densities of states are of both spins, and are converged to about 5%, except beside narrow peaks and in dips. Those at the Fermi level are averaged over about 0.1 eV, so beside a steep edge they take in its tail.", "The rest of the states lies in shells that aren't named, such as most elements' outer s, or in no orbital, as between the atoms. Most metals' empty p shells aren't projected on, so their neighbours' counts and shares take in part of that weight.", "These states are calculated without spin–orbit coupling, which would split Ta 5d.", "The remaining notes are on the crystal's structure and ground state.", "r²SCAN can give a metal moments that are too large, or that the real one lacks, and can choose the wrong order."], "caution": "The crystal's structure or ground state is in some doubt; see the notes after the results.", "values": {"filled_shells": {"Ti 3d": {"electrons_per_atom": 2.9, "centre_eV": -2.83, "lower_mark_eV": -4.9, "upper_mark_eV": -0.8}, "Ta 5d": {"electrons_per_atom": 4.2, "centre_eV": -3.62, "lower_mark_eV": -5.3, "upper_mark_eV": -1.2}, "Ni 3d": {"electrons_per_atom": 8.8, "centre_eV": -2.25, "lower_mark_eV": -4.1, "upper_mark_eV": -0.7}}, "states_at_the_fermi_level_per_eV_per_atom": 0.74, "mean_states_per_eV_per_atom_in_ranges_from_the_fermi_level": {"−1.5 to 0 eV": 1.69, "−0.3 to 0 eV": 0.83, "0 to 0.3 eV": 0.85, "0 to 1.5 eV": 0.75}, "shares_at_the_fermi_level_percent": {"Ni 3d": 89, "Ta 5d": 2, "Ti 3d": 2, "the rest": 6}, "states_at_the_fermi_level_per_eV_per_atom_of_its_element": {"Ti 3d": 0.24, "Ta 5d": 0.26, "Ni 3d": 0.76}}, "structure": {"cell": {"a": 5.029, "c": 7.057}, "sites": [["Ti", "1a", 0, 0, 0], ["Ta", "1c", 0.5, 0.5, 0], ["Ni", "1b", 0, 0, 0.5], ["Ni", "1d", 0.5, 0.5, 0.5], ["Ni", "2e", 0, 0.5, 0.5], ["Ni", "2f", 0, 0.5, 0], ["Ni", "8r", 0.2485, 0.2485, 0.2576]], "relaxed_in": "r²SCAN", "starting_structure": "a calculated one from the Alexandria database"}, "ground_state": {"method": "r²SCAN", "program": "our DFT code", "energy_above_hull_meV_per_atom": 33, "magnetic_order": "ferromagnetic"}, "notes_on_the_results": {"notes": ["Within 1.5 eV of the Fermi level the density of states, per eV and atom and averaged over about 0.1 eV, is highest (2.62) at the lower end of that range. Within 1.5 eV of the Fermi level it is lowest (0.36) at +0.55 eV.", "The remaining notes are on the crystal's structure and ground state.", "In its magnetic order, a distortion shifts atoms by up to 0.01 Å, which is averaged out in the structure that is given."]}, "run_times": {"this_property": ["Our DFT code, r²SCAN single point with density of states, 2 runs (16 atoms, 1,690-point k-mesh for the density of states, spin-polarised): 4.0 min (968 k-points) and 10 min (245 k-points) on 16 vCPUs."]}}